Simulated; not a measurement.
{"formula": "Y3Ag2Zn2", "space_group": "C2/m", "property": "optical response and colour of a metal", "method": {"name": "r²SCAN", "program": "dft", "known_error": "In our tests on 21 metals, its reflectance near 633 nm missed the measured one by 4 percentage points in the median, but by 19 to 28 in copper, TiN and AuAl₂, and in an earlier test by 38 in VN."}, "notes": ["The spectrum is that of independent particles, without local fields or spin–orbit coupling. The free electrons' damping isn't calculated, but taken as 0.1 eV. The transitions between bands are smeared by 0.1 eV, and their lifetimes, which would smooth peaks and dips, are left out.", "A reflectance is a flat surface's at normal incidence, and the colour is that of its mirror reflection in daylight. They and ε are means over polarisations. The film is free-standing and has that mean ε, and the sunlight is AM1.5G. The sphere is far smaller than the wavelength, and a value for a range is a mean over photon energy.", "r²SCAN puts the filled d bands of Ag too high, so any transitions from them begin too low, in a true metal by some tenths of an eV.", "The lowest plasmon is taken as the first energy at which ε₁ rises through zero with an ε₂ under 2, or under 5 if that zero is sharp. The strongest peak of energy loss can lie far higher. Over 8 eV ε₁ often grazes zero, so the plasmon can be many eV wide, and another zero could have counted. Its energy hasn't been tested against measurement."], "values": {"unscreened_plasma_energy_of_free_electrons_eV": 3.02, "least_unscreened_plasma_energy_over_polarisations_eV": 2.24, "polarisation_of_plasmon_and_onset": "in the direction in which the crystal conducts best", "lowest_plasmon_eV": 12.26, "interband_onset_eV": null, "reflectance_percent": {"450 nm": 49, "550 nm": 50, "633 nm": 53, "650 nm": 53}, "permittivity_at_633_nm": {"ε1": -2.3, "ε2": 15}, "interband_ε2": {"0.5 eV": 73, "0.75 eV": 55, "1 eV": 35, "1.25 eV": 26, "1.5 eV": 18, "2 eV": 15, "3 eV": 8.7, "5 eV": 5.3}, "plasmonic_quality_−ε1/ε2_at_633_nm": 0.16, "colour_CIELAB": {"L*": 76, "a*": 3, "b*": 2, "C*": 3}, "sunlight_absorbed_by_an_opaque_piece_percent": 42, "daylight_through_a_10_nm_film_percent": 33, "width_of_hyperbolic_range_eV": 0.0, "absorption_of_a_small_sphere_in_water_um2_per_um3": {"400 to 700 nm": 23, "700 to 1350 nm": 6.1}, "mean_interband_ε2_from_800_to_2500_nm": 39}, "structure": {"cell": {"a": 10.311, "b": 4.767, "c": 6.521, "beta": 103.38}, "sites": [["Y", "2a", 0, 0, 0], ["Y", "4i", 0.3501, 0, 0.27], ["Ag", "4i", 0.3434, 0, 0.7557], ["Zn", "4i", 0.1055, 0, 0.4481]], "relaxed_in": "r²SCAN", "starting_structure": "a calculated one from the Alexandria database"}, "ground_state": {"method": "r²SCAN", "program": "dft", "energy_above_hull_meV_per_atom": 81, "magnetic_order": "none"}, "notes_on_the_results": {"notes": ["The free electrons' plasma energy is 3.02 eV (3.7 nearly perpendicular to the bc plane, 3.0 along b and 2.2 at 7° from c). The plasmon is given for light polarised in the direction in which the crystal conducts best. That polarisation's ε₁ first rises through zero at 4.56 eV, but with an ε₂ of 4.5 that is too damped to count as a plasmon. With such a loss a zero counts only if its width is under a fifth of its energy, and this one's width is 3.63 eV. The lowest zero that is sharp, or has little loss, is the plasmon at 12.26 eV.", "Up to 8 eV, the mean ε₂ of the transitions between bands has a local peak of 7.0 at 5.4 eV. For light polarised in the direction in which the crystal conducts best, the ε₂ of the transitions between bands is already over 1 at 0.3 eV, the lowest energy that is looked at, so no onset is given. A clear window, in which it stays under 1 just above the plasmon, is looked for only where the plasmon lies under 5 eV.", "At 633 nm, depending on the polarisation, the reflectance runs from 49 to 57%, a contrast of 8 points.", "The absorption of a small sphere of it in water has no strong, clear peak between 0.5 and 5 eV, but rises to 72 μm² per μm³ by 5 eV. The sphere's plasmon needs ε₁ near −3.5 and a small ε₂.", "From 4.55 eV to 5.42 eV, ε₁ is negative for one polarisation and positive for another, and that is the widest of several such stretches. But to count as hyperbolic it has to be larger in size than ε₂ in both, and no such range is 0.05 eV wide. Within that stretch it comes nearest at 4.83 eV, where ε is −1.8 + 5.7i along b and 1.4 + 4.3i perpendicular to the bc plane."]}, "run_times": {"this_property": ["r²SCAN single point with independent-particle optics (7 atoms, 450 k-points, 109 bands, k·p interpolation between the k-points): 3.4 min on 4 vCPUs (Intel Xeon)."]}}